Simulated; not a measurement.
{"material": "amorphous Hf₄₈La₂₃Al₂₂Ta₇ oxide", "family": "amorphous high-κ oxides", "design": {"base": "Hf", "second": "Ta", "second_percent": 7, "third": "Al", "third_percent": 22, "fourth": "La", "fourth_percent": 23, "nitrogen": 0}, "nominal_atomic_percent": {"Al": 7.83, "Hf": 17.08, "La": 8.19, "O": 64.41, "Ta": 2.49}, "method": "One cell of this glass, which learned potentials quenched from the melt and DFT then relaxed. One cell's values scatter about the glass's. Springs kept the hot anions from pairing. So fast a quench leaves more disorder than a real glass has, and the composition may really crystallise or unmix. VASP then calculated the cells in r²SCAN+rVV10 at one k-point, without spin. A cell counts as relaxed if no force is over 0.15 eV/Å. A learned potential proposes how the ions follow a strain or a field, and directions in which it slides are pinned. That can leave one cell's modulus a fifth too high. The moduli are Voigt's averages, an upper bound. Neighbours are counted within 1.32 times the cation's usual distance to its three nearest anions, and their means are over the cations. The mean bond length averages each kind of bond's median. The formation energy is from the elements' crystals and molecules, whose runs had their own cutoff and k-meshes, with no correction. The electrons' responses are plain r²SCAN's. The spectrum is of independent electrons on a finer mesh, with the empty bands raised by HSE06's shift. Tauc's line is fitted where α is 30,000 to 200,000 per cm, and no gap is given where it ends well below the cells' lowest transitions. The index is at 633 nm, from ε∞ in a finite field, with that spectrum's dispersion.", "check_against_measurements": {"summary": "Against measurements on dense films and bulk glasses of oxides and oxynitrides, this method's mean error, and its root-mean-square error in a change, were: density 1% low and 5% (45 cases); Young's modulus 18% low and 21% (29 cases); index 1% high and 3% (34 cases); dielectric constant κ 3% low and 37% (76 cases); Tauc gap 13% low and 23% (31 cases, and 1 with no value). Over amorphous materials of all sorts, they were 1% high and 2% for 50 bond lengths, and 1% high and 13% for 53 coordination numbers. No formation energy or thermal conductivity was compared.", "properties": {"density": {"bar": "met", "least_change_taken_as_resolved": "12%"}, "Young's modulus": {"bar": "missed, with an error in a change of 21% (23% among films), against a bar of 11% and 64% for predicting no change", "least_change_taken_as_resolved": "26%"}, "refractive index": {"bar": "missed, with an error in a change of 4.1% among films, against a bar of 3.5% and 19% for predicting no change", "least_change_taken_as_resolved": "7%"}, "dielectric constant κ": {"bar": "missed, with an error in a change of 37% (45% among films), against a bar of 15% and 90% for predicting no change", "least_change_taken_as_resolved": "57%"}, "Tauc gap": {"bar": "missed, with an error in a change of 23%, against a bar of 9% and 39% for predicting no change", "least_change_taken_as_resolved": "26%"}, "mean bond length": {"bar": "missed, with an error in a change of 2.7% among films, against a bar of 2% and 22% for predicting no change", "least_change_taken_as_resolved": "4%"}, "mean coordination number": {"bar": "missed, with an error in a change of 13% (15% among films), against a bar of 10% and 69% for predicting no change", "least_change_taken_as_resolved": "17%"}}}, "atoms_in_the_cell": {"Al": 8, "Hf": 17, "La": 8, "O": 63, "Ta": 2}, "density_g_per_cm3": 7.51, "youngs_modulus_gpa": 131.36, "mean_coordination": 6.143, "mean_bond_length_angstrom": 2.151, "formation_energy_ev_per_atom": -3.617, "static_dielectric_constant": 18.439, "refractive_index": 2.011, "tauc_gap_ev": 5.575, "bulk_modulus_gpa": 119.387, "shear_modulus_gpa": 49.885, "electronic_dielectric_constant": 3.935, "hse06_gap_between_levels_at_gamma_ev": 5.537, "failures": [], "structure_from_the_learned_potential": {"cubic_cell_side_angstrom": 10.9, "positions_angstrom": {"Al": [[1.206, 7.422, 6.03], [10.797, 10.009, 7.664], [0.09, 10.578, 10.582], [6.337, 6.667, 4.197], [7.805, 6.654, 1.778], [4.191, 3.508, 0.638], [8.767, 9.503, 1.179], [5.344, 0.092, 7.805]], "Hf": [[2.769, 1.058, 10.312], [8.08, 10.134, 8.692], [8.646, 1.131, 3.168], [8.738, 4.471, 10.09], [3.753, 9.029, 5.112], [7.202, 9.742, 5.023], [7.205, 3.763, 2.434], [2.807, 9.327, 8.238], [5.719, 8.434, 0.714], [0.038, 6.281, 0.607], [2.314, 8.581, 0.503], [5.761, 3.015, 8.779], [6.605, 0.987, 0.136], [3.693, 6.106, 10.164], [1.06, 4.225, 5.206], [9.765, 5.929, 3.904], [4.127, 5.935, 6.521]], "La": [[0.73, 9.618, 3.252], [9.624, 6.381, 7.418], [9.277, 2.374, 6.565], [3.02, 6.141, 2.961], [0.649, 2.717, 1.985], [2.717, 1.48, 6.27], [1.234, 4.181, 8.778], [4.196, 0.833, 2.839]], "O": [[2.93, 7.82, 6.754], [1.602, 6.765, 10.357], [2.977, 2.193, 1.16], [8.222, 0.628, 4.994], [9.726, 6.396, 9.967], [2.492, 10.225, 1.641], [7.484, 7.787, 4.98], [3.908, 7.639, 1.287], [1.29, 7.534, 1.894], [7.267, 3.013, 4.393], [0.366, 8.371, 7.295], [4.647, 7.252, 4.665], [0.906, 5.769, 6.76], [7.543, 5.562, 8.762], [2.996, 4.91, 0.817], [2.739, 10.651, 4.383], [4.986, 1.754, 7.256], [4.078, 10.111, 6.774], [5.483, 10.407, 1.031], [8.247, 8.16, 8.085], [2.867, 5.149, 5.137], [7.394, 2.91, 10.169], [9.378, 0.063, 7.237], [1.46, 10.73, 7.398], [9.574, 6.862, 2.079], [10.464, 7.315, 5.054], [4.584, 2.257, 4.748], [7.791, 8.127, 0.723], [5.686, 6.74, 10.393], [6.413, 9.057, 9.607], [1.701, 9.985, 9.97], [0.605, 5.101, 3.261], [10.078, 9.897, 9.28], [6.716, 10.107, 6.949], [4.918, 4.2, 7.237], [1.719, 2.663, 4.18], [7.193, 3.059, 7.155], [2.025, 8.029, 4.488], [3.602, 8.208, 9.74], [9.779, 3.985, 8.41], [5.73, 5.12, 5.102], [6.224, 7.259, 2.43], [0.863, 2.939, 6.748], [6.666, 0.763, 8.935], [5.424, 9.974, 4.235], [2.553, 2.348, 8.912], [9.147, 3.017, 2.429], [5.529, 7.176, 7.403], [8.282, 10.739, 10.86], [9.846, 4.49, 5.336], [4.78, 4.324, 10.003], [5.258, 3.745, 2.018], [10.531, 9.544, 1.026], [3.994, 10.789, 9.07], [10.687, 4.323, 0.249], [0.69, 1.286, 10.844], [7.755, 5.108, 0.912], [4.859, 1.945, 10.514], [10.593, 0.818, 3.069], [8.316, 10.022, 2.81], [7.737, 5.594, 3.428], [6.957, 1.647, 2.01], [3.138, 5.64, 8.335]], "Ta": [[5.867, 3.261, 5.683], [6.669, 7.276, 8.801]]}}, "structure_relaxed_by_dft": {"cubic_cell_side_angstrom": 10.821, "positions_angstrom": {"Al": [[1.238, 7.731, 5.744], [10.576, 9.956, 7.301], [10.596, 10.705, 10.395], [6.351, 6.56, 4.289], [7.665, 6.534, 1.898], [4.102, 3.539, 0.724], [8.95, 9.042, 1.376], [5.267, 0.106, 7.818]], "Hf": [[2.859, 0.818, 10.355], [7.854, 9.654, 8.259], [8.714, 0.892, 2.736], [8.731, 4.286, 10.296], [4.025, 9.167, 5.057], [7.607, 9.686, 4.946], [7.159, 3.663, 2.604], [2.6, 9.387, 8.019], [5.616, 8.309, 0.695], [0.05, 6.11, 1.152], [1.967, 8.57, 0.262], [5.798, 3.146, 8.884], [6.739, 0.854, 0.105], [3.382, 6.059, 10.034], [0.939, 4.4, 5.03], [9.551, 6.499, 4.353], [4.007, 5.963, 6.507]], "La": [[0.974, 9.651, 3.19], [10.475, 6.514, 8.394], [9.121, 2.677, 6.201], [3.268, 6.29, 2.922], [0.734, 2.73, 1.979], [2.648, 1.636, 6.12], [1.189, 3.523, 9.033], [4.493, 0.962, 2.772]], "O": [[2.939, 7.873, 6.631], [1.229, 6.616, 10.336], [2.963, 2.209, 1.093], [8.352, 0.765, 4.694], [9.401, 6.272, 10.465], [2.584, 10.277, 1.176], [7.772, 7.577, 4.92], [3.693, 7.686, 1.016], [1.327, 7.539, 1.926], [7.221, 3.123, 4.585], [0.631, 8.426, 7.418], [4.81, 7.302, 4.84], [0.353, 6.216, 5.99], [7.125, 4.989, 9.045], [2.848, 4.928, 0.916], [2.979, 10.677, 4.148], [5.055, 1.816, 7.384], [3.921, 10.314, 6.703], [5.556, 10.264, 1.001], [8.34, 7.605, 8.159], [2.758, 5.283, 5.095], [7.46, 2.677, 10.227], [9.028, 9.818, 6.52], [1.189, 10.768, 6.797], [9.404, 7.085, 2.31], [10.62, 8.222, 4.686], [4.587, 2.25, 4.791], [7.642, 8.004, 0.852], [5.382, 6.625, 10.296], [6.505, 8.715, 9.551], [1.429, 10.042, 9.631], [0.462, 5.265, 3.096], [9.736, 10.397, 8.852], [6.483, 9.906, 6.796], [4.818, 4.247, 7.304], [1.634, 2.755, 4.144], [7.181, 3.052, 7.214], [2.367, 8.112, 4.318], [3.097, 8.03, 9.4], [9.761, 4.142, 8.538], [5.588, 5.092, 5.129], [5.965, 7.061, 2.467], [0.811, 3.203, 6.682], [6.762, 0.425, 8.927], [5.711, 9.93, 4.177], [2.525, 1.865, 8.677], [9.022, 2.87, 2.313], [5.549, 6.952, 7.456], [8.638, 10.796, 0.621], [9.657, 4.527, 5.069], [4.434, 4.241, 9.933], [5.178, 3.683, 2.105], [10.617, 9.234, 0.67], [4.054, 10.475, 9.126], [10.65, 4.192, 0.36], [0.631, 1.414, 10.647], [7.589, 4.983, 1.063], [4.966, 1.868, 10.475], [10.674, 0.751, 2.721], [8.545, 9.621, 3.011], [7.7, 5.562, 3.492], [6.815, 1.567, 2.087], [2.675, 5.53, 8.208]], "Ta": [[5.779, 3.267, 5.831], [6.678, 6.83, 8.854]]}}, "run_times": ["melt and quench on the learned potential PET-MAD-S 1.6 (with VASP's single points, to correct its pressure), 6 runs (98 to 104 atoms): 5,540 to 8,037 s each on 4 vCPUs (AMD EPYC).", "r²SCAN+rVV10 relaxation in VASP, 6 runs (98 to 104 atoms): 423 to 3,026 s each on 16 vCPUs (AMD EPYC, Intel Xeon).", "r²SCAN response to a field in VASP, 4 runs (98 to 104 atoms): 2,565 to 3,444 s each on 16 vCPUs (AMD EPYC).", "r²SCAN+rVV10 force constants in VASP, 4 runs (98 to 104 atoms): 784 to 1,328 s each on 16 vCPUs (AMD EPYC).", "r²SCAN+rVV10 elastic constants in VASP, 5 runs (98 to 104 atoms): 1,528 to 2,928 s each on 16 vCPUs (AMD EPYC, Intel Xeon).", "HSE06 levels in VASP, 4 runs (98 to 104 atoms): 422 to 1,219 s each on 16 vCPUs (AMD EPYC).", "r²SCAN optical spectrum in VASP, 4 runs (98 to 104 atoms): 722 to 1,254 s each on 16 vCPUs (AMD EPYC, Intel Xeon).", "r²SCAN+rVV10 elastic constants in VASP, with no result: 2,025 s on 16 vCPUs (AMD EPYC)."]}